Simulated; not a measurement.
{"material": "amorphous SiO₂/largely crystalline HfO₂ with an oxide layer of 50% La and 50% U", "family": "dipole layers between amorphous silica and largely crystalline hafnia", "design": {"dopant": "U", "codopant": "La", "share": 50}, "added_cations_1e14_per_cm2": {"La": 3.63, "U": 3.63}, "method": "Learned potentials made this structure. NEP89 quenched the two films, and PET-MAD relaxed them, and then, with every mass set to 25 u, melted the middle of the stack at 5000 K, held it at 3200 K for 4.5 ps, cooled it to 1400 K in 9 ps and then to 100 K, and relaxed it. r²SCAN at 500 eV (PAW, Γ point, dipole correction) then relaxed it for up to 12 steps, towards 0.12 eV/Å. Atoms tagged 0 stayed where the potentials put them, and those tagged 2 moved as one body. The undoped stacks' and crystalline oxides' values were calculated beforehand in the DFT code, with the same PAW files. A threshold shift is the vacuum step of a blank, which is the same stack with a layer of HfO₂, less this stack's.", "check_against_measurements": "This method missed its check: for six elements, differences between mean shifts were 0.32 V off, where 0.25 was allowed and predicting no change gives 0.44. That supports a large change's direction, and not its size. The other quantities are unchecked. No measured shift was compared for U.", "limits": "There is no silicon channel, gate metal or fixed charge, and the layer was put at the interface by hand. The potentials have no explicit long-range electrostatics. PET-MAD's energies favour large dipoles more than r²SCAN's do, so it probably exaggerates differences between layers. The slab's free faces can set its gap. The melt's height is fixed by an assumed volume for each oxide, which the added thickness mostly repeats.", "note": "This is one small glass. Its step scatters from glass to glass by 0.6 to 1.2 V, depending on the layer, so only the mean of many is a prediction. A state's shares are as the DFT code divides it among the atoms, and another division would give other shares.", "zero_of_the_shifts": "The blank only adds HfO₂ to HfO₂, which should shift nothing, yet its vacuum step lies 0.26 ± 0.05 V from that of the stack with no layer, for an unknown cause. So the zero of these shifts is unsure by about that much, and those from the blank were mostly more negative than the measured ones.", "threshold_shift_of_all_cells_V": {"mean": -0.339, "standard_error": 0.064, "cells": 125, "mean_from_the_stack_with_no_layer": -0.081}, "r2SCAN": {"vacuum_step_hafnia_less_silica_eV": -0.122, "slab_gap_eV": 0.975, "highest_filled_state_shares": {"O": 0.95, "Si": 0.0, "Hf": 0.05, "U": 0.0, "La": 0.0}, "lowest_empty_state_shares": {"O": 0.08, "Si": 0.0, "Hf": 0.0, "U": 0.91, "La": 0.0}, "threshold_shift_V": -1.397, "largest_force_left_eV_per_angstrom": 1.324, "dopants": {"La": {"effective_coordination_number": 5.94, "oxygen_bond_angstrom": 2.457, "share_of_its_oxygens_on_Si": 0.35, "share_of_its_oxygens_on_Hf": 0.46}, "U": {"effective_coordination_number": 4.23, "oxygen_bond_angstrom": 2.003, "share_of_its_oxygens_on_Si": 0.39, "share_of_its_oxygens_on_Hf": 0.22}}, "Si_O_Si_bridges": 41, "oxygens_on_one_Si": 14, "O_O_bonds": 0}, "structure_from_the_learned_potentials": {"cell_angstrom": [10.5, 10.5, 30.0], "elements": "O Si O Si O O O Si O O Si Si O O Si Si O Si O Si O O O O O O Si O O Si Si O Si O O O O O O O O O Si O Si Si Si Si O O O O O O O O Si Si O O O O Si Si O O Si O O O O Si O O Hf O Hf O O O O O O O Hf Hf O Hf O O O O O O O O O O O Hf O Hf O O O Hf Hf O Hf O Hf O O O O Hf O O O O O Hf Hf Hf O Hf O Hf O O O O O Hf Hf O Hf Hf Hf O Hf O Hf O O O O O U U O O O U O La O O O O U La O O O La O O La O", "tags": "10011010111001110001011000111001110010000001100101111000100010110011111012112111111111122212211122222221211122212221212122211111222121122221112211111111111111111111111111", "positions_angstrom": [[0.825, 9.157, 12.421], [8.084, 5.656, 6.619], [2.458, 1.23, 7.816], [8.549, 2.253, 16.196], [4.308, 6.294, 9.941], [4.621, 7.228, 5.524], [2.196, 3.268, 9.829], [8.967, 0.831, 7.204], [4.835, 4.902, 13.804], [6.499, 8.725, 10.748], [2.434, 3.447, 11.391], [7.81, 8.662, 6.821], [7.625, 8.585, 8.454], [8.352, 6.92, 10.441], [3.416, 6.369, 11.284], [7.904, 8.409, 10.027], [8.011, 5.58, 8.248], [2.859, 3.557, 5.786], [8.404, 7.239, 6.292], [9.768, 3.775, 11.825], [5.014, 1.647, 7.262], [3.447, 2.398, 19.031], [9.606, 2.163, 14.961], [6.356, 9.006, 6.189], [0.539, 3.223, 7.984], [4.599, 8.04, 7.988], [5.173, 1.932, 11.356], [9.451, 4.491, 10.382], [9.432, 9.548, 15.067], [5.016, 5.669, 5.938], [3.93, 6.607, 8.414], [5.833, 2.561, 12.674], [1.276, 7.356, 9.293], [0.841, 0.503, 10.693], [9.648, 1.973, 6.255], [4.716, 5.544, 7.516], [9.131, 9.453, 10.49], [10.43, 6.488, 8.972], [6.643, 5.344, 5.854], [5.637, 10.237, 8.778], [2.336, 6.854, 8.172], [2.965, 3.714, 7.398], [6.07, 1.26, 8.409], [3.49, 2.168, 11.58], [8.439, 9.797, 16.332], [10.417, 3.417, 6.465], [4.815, 8.59, 6.458], [5.243, 9.66, 10.287], [9.85, 0.458, 8.498], [7.036, 1.979, 15.644], [6.933, 6.337, 13.018], [3.128, 4.84, 11.734], [1.967, 7.035, 10.779], [3.967, 4.629, 5.191], [7.546, 1.38, 7.762], [0.984, 8.976, 9.063], [5.38, 6.436, 13.622], [3.644, 0.997, 6.673], [3.87, 9.921, 6.243], [9.304, 4.615, 6.234], [4.29, 7.039, 12.491], [1.226, 3.705, 5.483], [9.055, 5.796, 9.503], [8.111, 5.553, 13.884], [8.76, 9.914, 6.416], [3.258, 1.998, 5.427], [10.469, 10.093, 9.68], [8.664, 0.791, 17.032], [5.762, 2.186, 9.799], [9.165, 2.312, 11.978], [8.856, 8.606, 17.365], [2.073, 2.758, 8.35], [6.848, 10.086, 18.987], [3.221, 9.005, 22.987], [6.086, 0.717, 17.207], [1.507, 7.623, 21.136], [1.469, 7.891, 23.272], [10.013, 4.931, 18.991], [1.448, 2.098, 21.152], [1.341, 8.98, 17.29], [7.26, 4.491, 14.789], [10.342, 10.018, 19.544], [5.07, 2.464, 21.111], [1.547, 5.109, 20.594], [3.282, 1.264, 20.665], [3.254, 6.232, 20.584], [8.431, 5.099, 20.889], [10.22, 10.478, 24.375], [8.468, 4.076, 24.801], [4.967, 4.075, 24.809], [6.471, 2.148, 18.84], [8.471, 1.27, 24.75], [1.472, 9.33, 24.799], [2.465, 10.227, 19.869], [0.677, 6.304, 17.089], [4.563, 9.927, 17.717], [10.219, 9.006, 22.986], [8.468, 9.328, 24.801], [4.969, 6.518, 24.752], [3.221, 5.225, 24.377], [10.216, 1.228, 22.79], [3.221, 10.475, 24.378], [1.466, 6.52, 24.744], [3.213, 2.866, 14.25], [1.465, 1.271, 24.748], [10.115, 1.167, 20.648], [10.272, 6.098, 20.664], [8.371, 2.425, 21.024], [6.72, 10.476, 24.377], [3.222, 3.756, 22.986], [8.468, 2.64, 23.275], [10.109, 2.346, 19.093], [6.715, 3.757, 22.988], [3.221, 1.229, 22.795], [4.97, 9.326, 24.804], [8.532, 3.682, 19.263], [6.714, 6.479, 22.795], [1.689, 1.58, 16.344], [6.717, 9.007, 22.985], [8.384, 10.406, 20.95], [10.219, 6.478, 22.791], [8.468, 7.891, 23.275], [6.718, 5.225, 24.379], [1.419, 8.686, 19.3], [5.015, 7.64, 21.14], [8.565, 8.9, 19.539], [3.542, 5.035, 18.869], [5.036, 8.869, 19.42], [1.472, 4.077, 24.801], [3.22, 6.479, 22.794], [4.973, 1.269, 24.753], [3.499, 9.912, 13.537], [8.471, 6.517, 24.745], [4.987, 3.732, 19.371], [6.733, 6.227, 20.665], [10.22, 3.754, 22.986], [4.969, 7.889, 23.276], [1.471, 2.64, 23.274], [10.22, 5.226, 24.374], [10.158, 7.538, 19.302], [6.708, 1.011, 20.61], [8.346, 7.666, 21.139], [4.968, 2.638, 23.278], [6.718, 1.231, 22.793], [1.23, 1.012, 13.516], [4.977, 10.413, 20.734], [9.261, 4.842, 12.957], [5.23, 4.107, 16.503], [2.405, 10.132, 12.042], [5.338, 3.194, 14.772], [8.812, 6.504, 15.023], [5.295, 0.324, 11.444], [3.713, 9.183, 10.481], [1.266, 2.694, 14.732], [1.474, 8.206, 14.819], [6.786, 6.019, 16.706], [0.955, 3.542, 12.132], [5.012, 5.094, 20.916], [6.733, 4.851, 18.946], [1.187, 4.2, 15.818], [0.134, 7.681, 16.01], [2.975, 10.146, 16.018], [4.671, 1.39, 15.927], [5.472, 7.065, 15.094], [3.307, 7.724, 19.154], [9.516, 0.335, 12.965], [6.64, 7.539, 19.048], [8.556, 3.514, 17.169], [1.502, 3.824, 18.407], [6.862, 9.739, 16.076]]}, "structure_after_r2SCAN": {"cell_angstrom": [10.5, 10.5, 30.0], "elements": "O Si O Si O O O Si O O Si Si O O Si Si O Si O Si O O O O O O Si O O Si Si O Si O O O O O O O O O Si O Si Si Si Si O O O O O O O O Si Si O O O O Si Si O O Si O O O O Si O O Hf O Hf O O O O O O O Hf Hf O Hf O O O O O O O O O O O Hf O Hf O O O Hf Hf O Hf O Hf O O O O Hf O O O O O Hf Hf Hf O Hf O Hf O O O O O Hf Hf O Hf Hf Hf O Hf O Hf O O O O O U U O O O U O La O O O O U La O O O La O O La O", "tags": "10011010111001110001011000111001110010000001100101111000100010110011111012112111111111122212211122222221211122212221212122211111222121122221112211111111111111111111111111", "positions_angstrom": [[0.978, 9.096, 12.313], [8.084, 5.656, 6.619], [2.458, 1.23, 7.816], [8.44, 2.018, 15.906], [4.278, 6.239, 9.93], [4.621, 7.228, 5.524], [2.226, 3.28, 9.81], [8.967, 0.831, 7.204], [4.696, 4.893, 13.809], [6.53, 8.766, 10.764], [2.389, 3.431, 11.384], [7.81, 8.662, 6.821], [7.625, 8.585, 8.454], [8.352, 6.91, 10.44], [3.36, 6.343, 11.259], [7.913, 8.397, 10.02], [8.011, 5.58, 8.248], [2.859, 3.557, 5.786], [8.404, 7.239, 6.292], [9.671, 3.63, 11.676], [5.014, 1.647, 7.262], [3.411, 2.117, 18.555], [9.49, 1.957, 14.65], [6.356, 9.006, 6.189], [0.539, 3.223, 7.984], [4.599, 8.04, 7.988], [5.122, 1.94, 11.296], [9.41, 4.436, 10.282], [9.423, 9.329, 14.738], [5.016, 5.669, 5.938], [3.93, 6.607, 8.414], [5.784, 2.618, 12.568], [1.272, 7.353, 9.284], [0.875, 0.502, 10.66], [9.648, 1.973, 6.255], [4.716, 5.544, 7.516], [9.162, 9.424, 10.466], [10.43, 6.488, 8.972], [6.643, 5.344, 5.854], [5.637, 10.237, 8.778], [2.336, 6.854, 8.172], [2.965, 3.714, 7.398], [6.07, 1.26, 8.409], [3.439, 2.132, 11.546], [8.371, 9.567, 15.923], [10.417, 3.417, 6.465], [4.815, 8.59, 6.458], [5.238, 9.634, 10.27], [9.85, 0.458, 8.498], [6.922, 1.802, 15.352], [6.844, 6.173, 12.876], [3.052, 4.827, 11.729], [1.929, 7.002, 10.753], [3.967, 4.629, 5.191], [7.546, 1.38, 7.762], [0.984, 8.976, 9.063], [5.323, 6.389, 13.529], [3.644, 0.997, 6.673], [3.87, 9.921, 6.243], [9.304, 4.615, 6.234], [4.248, 7.024, 12.43], [1.226, 3.705, 5.483], [9.053, 5.793, 9.49], [7.993, 5.366, 13.756], [8.76, 9.914, 6.416], [3.258, 1.998, 5.427], [10.482, 10.092, 9.661], [8.592, 0.542, 16.695], [5.742, 2.184, 9.773], [9.132, 2.149, 11.751], [8.621, 8.355, 16.976], [2.073, 2.758, 8.35], [6.703, 9.884, 18.571], [3.124, 8.795, 22.549], [6.007, 0.467, 16.833], [1.361, 7.452, 20.684], [1.372, 7.681, 22.834], [9.844, 4.831, 18.483], [1.386, 1.813, 20.687], [1.143, 8.863, 16.868], [7.11, 4.324, 14.633], [10.36, 9.796, 19.247], [4.959, 2.261, 20.65], [1.387, 4.932, 20.199], [3.226, 1.038, 20.217], [3.165, 5.976, 20.179], [8.355, 4.906, 20.493], [10.123, 10.268, 23.937], [8.372, 3.865, 24.363], [4.87, 3.865, 24.37], [6.416, 1.945, 18.41], [8.374, 1.059, 24.312], [1.375, 9.119, 24.361], [2.663, 9.924, 19.25], [1.313, 6.216, 17.182], [4.471, 9.694, 17.218], [10.122, 8.795, 22.548], [8.371, 9.117, 24.363], [4.872, 6.308, 24.313], [3.124, 5.015, 23.939], [10.12, 1.018, 22.352], [3.124, 10.264, 23.94], [1.369, 6.309, 24.306], [2.942, 3.012, 14.069], [1.368, 1.061, 24.31], [10.017, 0.978, 20.252], [10.136, 5.955, 20.199], [8.254, 2.232, 20.612], [6.623, 10.266, 23.939], [3.125, 3.545, 22.548], [8.371, 2.43, 22.837], [10.017, 2.189, 18.728], [6.618, 3.546, 22.55], [3.124, 1.018, 22.357], [4.873, 9.116, 24.366], [8.437, 3.503, 18.883], [6.617, 6.269, 22.357], [1.523, 1.821, 16.181], [6.62, 8.797, 22.547], [8.291, 10.216, 20.491], [10.122, 6.267, 22.353], [8.371, 7.68, 22.837], [6.621, 5.014, 23.941], [1.395, 8.448, 18.895], [4.902, 7.434, 20.707], [8.484, 8.736, 19.112], [3.409, 4.776, 18.512], [4.822, 8.731, 19.052], [1.375, 3.867, 24.363], [3.124, 6.268, 22.356], [4.876, 1.059, 24.315], [3.456, 9.797, 13.478], [8.374, 6.306, 24.307], [4.901, 3.518, 18.883], [6.621, 6.022, 20.263], [10.124, 3.543, 22.548], [4.872, 7.678, 22.838], [1.374, 2.429, 22.836], [10.123, 5.015, 23.936], [10.07, 7.362, 18.698], [6.615, 0.829, 20.199], [8.333, 7.459, 20.66], [4.872, 2.428, 22.84], [6.621, 1.02, 22.355], [1.276, 0.916, 13.468], [4.914, 10.214, 20.402], [9.141, 4.628, 12.85], [5.116, 3.922, 16.441], [2.467, 10.193, 11.964], [5.218, 3.128, 14.661], [8.705, 6.284, 14.9], [5.17, 0.324, 11.41], [3.728, 9.098, 10.449], [1.035, 2.788, 14.484], [1.177, 7.452, 14.575], [6.744, 6.092, 16.556], [0.866, 3.467, 12.017], [4.929, 4.876, 20.476], [6.663, 4.672, 18.569], [0.713, 4.338, 15.507], [0.109, 7.166, 16.047], [2.689, 10.248, 15.829], [4.519, 1.366, 15.636], [5.46, 7.076, 14.959], [3.236, 7.441, 18.731], [9.529, 0.149, 12.875], [6.514, 7.355, 18.656], [8.512, 3.294, 16.824], [1.387, 3.639, 18.066], [6.81, 9.628, 15.58]]}, "run_times": ["melt and quench of 2 cells with the learned potential PET-MAD, 64 runs (170 atoms): 2,102 to 7,234 s each on 4 vCPUs (AMD EPYC, Intel Xeon).", "r²SCAN relaxation, 128 runs (170 atoms): 391 to 4,549 s each on 16 vCPUs (AMD EPYC, Intel Xeon).", "HSE06 single point, 4 runs (170 atoms): 601 to 2,364 s each on 16 vCPUs (AMD EPYC, Intel Xeon)."]}